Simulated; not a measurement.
{"formula": "PdIrBr6", "space_group": "C2/m", "property": "relaxed structure and formation energy", "method": {"name": "r²SCAN+rVV10", "program": "Our DFT code, and our DFT code for spin–orbit coupling, in r²SCAN's locally collinear form", "known_error": "On crystals of molecules or chains in our tests, it missed measured formation enthalpies by 0.07 eV per atom and volumes by 3% on average. Its competing phases and elements may have used any of our builds. Put on one zero, their energies agreed within 0.13 meV per atom in nine of ten, but about one magnetic run in fifty ended in another state."}, "notes": ["A learned potential took the relaxation's first steps, and DFT finished it. No distortion of lower symmetry was looked for, except any that an order of spins or orbitals brings, so the crystal may be unstable against one.", "The values with spin–orbit coupling rest on a further run, with no atom moved and the spins started along c. All the others leave it out. In our tests on six compounds, our DFT code and VASP differed by 0.01 eV per atom on average in the coupling's effect on the formation energy.", "The hull is built from a list of measured and predicted phases of these elements, in the same method. Most of those were relaxed by a learned potential and then loosely by DFT, which in a few left the potential's cell as it was.", "In our tests the cohesive energies of 22 transition metals missed by 0.4 eV per atom on average, and a compound carries its elements' errors in proportion.", "The states at the Fermi level are averaged over about 0.1 eV.", "A label such as Br1 counts that element's sites, in the structure's order.", "The formation energy is relative to fcc Pd (ferromagnetic in r²SCAN+rVV10, unlike the real metal; the moments lower that metal by about 10 meV per Pd atom), fcc Ir and solid Br₂.", "Our list of phases has no other structure of this formula, so none was compared.", "Its two gaps alone don't show whether spin–orbit coupling has inverted the bands.", "Without a U, r²SCAN+rVV10 can turn an insulating oxide or halide with moments into a metal.", "r²SCAN+rVV10 can give a metal moments that are too large, or that the real one lacks, and can choose the wrong order."], "values": {"formation_energy_eV_per_atom": -0.299, "energy_above_hull_meV_per_atom": 71, "cohesive_energy_eV_per_atom": 2.92, "band_gap_eV": 0.0, "states_at_fermi_level_per_eV_per_atom": 0.58, "unenhanced_sommerfeld_coefficient_mJ_per_K2_per_mol_of_atoms": 1.36, "density_g_per_cm3": 6.04, "volume_Å3_per_atom": 26.73, "magnetic_order": "antiferromagnetic", "kind_of_order_is_decided_in_this_method": true, "net_moment_μB_per_formula_unit": 0.0, "formation_energy_with_spin_orbit_eV_per_atom": -0.31, "band_gap_with_spin_orbit_eV": 0.12, "dimensions_of_bonding": 1, "is_polar": false, "nearest_neighbours_Å": {"Ir–Br": 2.45, "Pd–Br": 2.45}, "neighbours": {"Pd": "6 Br (4 at 2.45 and 2 at 3.14 Å) [PdBr₄ square]", "Ir": "6 Br (2 at 2.45 and 4 at 2.49 Å) [IrBr₆ octahedron, angles 86 to 94°]", "Br1": "1 Ir at 2.45 Å and 1 Pd at 3.14 Å (Ir–Br–Pd 179°)", "Br2": "1 Pd at 2.45 Å and 1 Ir at 2.49 Å (Pd–Br–Ir 93°)"}, "shortest_distances_of_other_pairs_Å": {"Pd–Ir": 3.58}, "lowest_mixture_of_other_formulas": [{"formula": "PdBr3", "space_group": "C2/c", "share_of_atoms": 0.5, "formation_energy_eV_per_atom": -0.351, "structure_is_by_analogy": true}, {"formula": "IrBr3", "space_group": "Fddd", "share_of_atoms": 0.5, "formation_energy_eV_per_atom": -0.388, "structure_is_by_analogy": true}], "energy_above_that_mixture_meV_per_atom": 71}, "structure": {"cell": {"a": 6.616, "b": 10.69, "c": 6.659, "beta": 114.75}, "sites": [["Pd", "2a", 0, 0, 0], ["Ir", "2d", 0, 0.5, 0.5], ["Br", "4i", 0.2779, 0, 0.7161], ["Br", "8j", 0.2459, 0.1596, 0.2454]], "relaxed_in": "r²SCAN+rVV10", "before_relaxation": {"source": "a calculated one from the Alexandria database", "space_group": "C2/m", "cell": {"a": 7.017, "b": 11.393, "c": 7.046, "beta": 117.27}, "sites": [["Pd", "2a", 0, 0, 0], ["Ir", "2d", 0, 0.5, 0.5], ["Br", "4i", 0.2978, 0, 0.708], ["Br", "8j", 0.2424, 0.1485, 0.2467]]}}, "notes_on_the_results": {"notes": ["Through its 6 Br, Pd shares edges with 2 Ir, and corners with 2 Ir. Through its 6 Br, Ir shares edges with 2 Pd, and corners with 2 Pd.", "The strongest bonds, judged by their lengths, form chains, and the shortest contact between those is Pd–Br at 3.14 Å.", "In a run with spin–orbit coupling, the spin density nearly cancels within each atom and over the cell, but it doesn't vanish. The magnetic orders were compared without the coupling, which can change which is lowest.", "The run with the coupling has a gap of 0.12 eV, and the ground state has none without it, where one under 0.05 eV counts as none.", "With spin–orbit coupling, Ir's spin density can point many ways within each atom, and r²SCAN has no unique form for that. The run with it takes the locally collinear form, which follows the spin's direction at each point. The gap and Ir's spin can depend strongly on that choice, and on the code. The projected form, which is our DFT code's default and takes only the spin along one axis, tends to give narrower gaps, and the multicollinear form wider ones. None is known to be the most accurate. We haven't tested this form's energies or densities of states against another code."]}, "run_times": {"relaxation_and_ground_state": ["The learned potential PET-MAD, first guess at the structure, which DFT may not use (8 atoms): 11 s on 4 vCPUs (AMD EPYC).", "Our DFT code, r²SCAN+rVV10 single point, 2 runs (8 atoms): 15 s (135 k-points, light settings) and 20 s (42 k-points, spin-polarised) on 4 vCPUs (Intel Xeon).", "Our DFT code, r²SCAN+rVV10 single point, 18 runs (spin-polarised, light settings): from 3 s (8 atoms, 5×5×5 k-mesh) to 37 s (16 atoms, 80 k-points) on 16 vCPUs, summing to 3.0 min.", "Our DFT code, r²SCAN+rVV10 relaxation, 5 runs: from 16 s (8 atoms, 180 k-points, spin-polarised, 7 steps) to 91 s (16 atoms, 256 k-points, spin-polarised, 5 steps) on 16 vCPUs, summing to 3.4 min.", "Our DFT code, r²SCAN+rVV10 single point with band energies (16 atoms, 256 k-points, bands at 145 k-points, spin-polarised): 46 s on 16 vCPUs (AMD EPYC).", "Our DFT code, r²SCAN+rVV10 single point (16 atoms, 42 k-points, with the density of states on a finer mesh, spin-polarised): 92 s on 16 vCPUs (Intel Xeon).", "Our DFT code, r²SCAN+rVV10+SOC single point (16 atoms, 42 k-points, with the density of states on a finer mesh): 6.9 min on 16 vCPUs (Intel Xeon).", "Our DFT code, r²SCAN+rVV10+SOC single point with band energies (16 atoms, 42 k-points, bands at 14 k-points, with a search for the band edges over many further k-points): 2.0 min on 16 vCPUs (Intel Xeon).", "Together these used 4.7 vCPU-hours."]}}